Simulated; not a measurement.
{"formula": "Hf3SnO8", "space_group": "P2", "property": "electric field gradients and quadrupole couplings", "method": {"name": "r²SCAN", "program": "dft", "known_error": "In our tests on 74 crystals, 83 quadrupole couplings of various elements lay typically 10% from the measured ones, and within 25% four times in five, though small ones can be far off."}, "notes": ["The gradients are for atoms at rest. Vzz is the tensor's principal value of largest size. A coupling is the size of eQVzz/h, for the isotope's tabulated quadrupole moment Q (Stone, IAEA, INDC(NDS)-0833, 2021). A site's number counts its element's sites in the structure's order.", "Spin–orbit coupling is left out, which can move the gradients at and beside Hf and Sn. In our tests it moved some heavy elements' by next to nothing, and Bi's in Bi₂Se₃ by over half.", "The remaining notes are on the crystal's structure and ground state.", "The gap in r²SCAN is typically 20 to 30% too narrow, by our tests."], "caution": "Some of these results are doubtful; see the notes after them.", "structure": {"cell": {"a": 4.882, "b": 5.728, "c": 5.217, "beta": 90.5}, "sites": [["Hf", "1a", 0, 0, 0], ["Hf", "1b", 0, 0.6424, 0.5], ["Hf", "1c", 0.5, 0.4999, 0], ["Sn", "1d", 0.5, 0.1474, 0.5], ["O", "2e", 0.2209, 0.7114, 0.83], ["O", "2e", 0.231, 0.9238, 0.329], ["O", "2e", 0.2729, 0.4225, 0.3251], ["O", "2e", 0.2751, 0.2105, 0.8249]], "relaxed_in": "r²SCAN", "starting_structure": "a calculated one from the Materials Project"}, "values": {"sites": {"Hf1": {"Vzz_1e21_V_per_m2": -16.0, "asymmetry": 0.74, "isotope": "177Hf", "quadrupole_coupling_size_MHz": 1300, "highest_NQR_line_MHz": 262}, "Hf2": {"Vzz_1e21_V_per_m2": 11.6, "asymmetry": 0.65, "isotope": "177Hf", "quadrupole_coupling_size_MHz": 949, "highest_NQR_line_MHz": 194}, "Hf3": {"Vzz_1e21_V_per_m2": -12.4, "asymmetry": 0.83, "isotope": "177Hf", "quadrupole_coupling_size_MHz": 1011, "highest_NQR_line_MHz": 201}, "Sn": {"Vzz_1e21_V_per_m2": 3.62, "asymmetry": 0.38}, "O1": {"Vzz_1e21_V_per_m2": -2.09, "asymmetry": 0.39, "Vzz_axis": "at 88° to its shortest bond (to Hf)", "isotope": "17O", "quadrupole_coupling_size_MHz": 1.29, "highest_NQR_line_MHz": 0.378}, "O2": {"Vzz_1e21_V_per_m2": 7.01, "asymmetry": 0.43, "Vzz_axis": "towards a neighbouring Sn", "isotope": "17O", "quadrupole_coupling_size_MHz": 4.34, "highest_NQR_line_MHz": 1.26}, "O3": {"Vzz_1e21_V_per_m2": 3.65, "asymmetry": 0.84, "Vzz_axis": "towards a neighbouring Sn", "isotope": "17O", "quadrupole_coupling_size_MHz": 2.26, "highest_NQR_line_MHz": 0.613}, "O4": {"Vzz_1e21_V_per_m2": 5.26, "asymmetry": 0.63, "Vzz_axis": "towards a neighbouring Sn", "isotope": "17O", "quadrupole_coupling_size_MHz": 3.26, "highest_NQR_line_MHz": 0.916}}}, "ground_state": {"method": "r²SCAN", "program": "dft", "energy_above_hull_meV_per_atom": 34, "magnetic_order": "none"}, "notes_on_the_results": {"notes": ["By Löwdin's projections, O2's p orbital along the axis of Vzz holds 1.57 electrons, and the two across it 1.74 each on average; O3's p orbital along the axis of Vzz holds 1.62 electrons, and the two across it 1.71 each on average; O4's p orbital along the axis of Vzz holds 1.60 electrons, and the two across it 1.72 each on average. These counts move charge from anions to cations, so they compare only between sites with like neighbours, and to about 0.03 electron. So small an imbalance says little about the gradient.", "Where the asymmetry is near 1, Vzz's sign and axis say little."]}, "run_times": {"this_property": ["r²SCAN single point with electric field gradients (12 atoms, 256 k-points): 27 s on 4 vCPUs (AMD EPYC).", "r²SCAN single point (12 atoms, 256 k-points): 52 s on 4 vCPUs (AMD EPYC).", "Together these used 5.3 vCPU-minutes."]}}